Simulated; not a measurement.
{"formula": "AgPd3O6", "space_group": "Cmmm", "property": "relaxed structure and formation energy", "method": {"name": "r²SCAN", "program": "dft", "known_error": "On oxides and halides in our tests, it missed measured formation enthalpies by 0.07 eV per atom and volumes by 1% on average. Its competing phases and elements may have used any of our builds. Put on one zero, their energies agreed within 0.13 meV per atom in nine of ten, but about one magnetic run in fifty ended in another state."}, "notes": ["A learned potential took the relaxation's first steps, and DFT finished it. No distortion of lower symmetry was looked for, except any that an order of spins or orbitals brings, so the crystal may be unstable against one.", "The hull is built from a list of measured and predicted phases of these elements, in the same method. Most of those were relaxed by a learned potential and then loosely by DFT, which in a few left the potential's cell as it was.", "In our tests the cohesive energies of 22 transition metals missed by 0.4 eV per atom on average, and a compound carries its elements' errors in proportion.", "The states at the Fermi level are averaged over about 0.1 eV.", "A label such as Pd1 counts that element's sites, in the structure's order.", "The formation energy is relative to fcc Ag, fcc Pd (ferromagnetic in r²SCAN, unlike the real metal; the moments lower that metal by about 10 meV per Pd atom) and O₂ molecules.", "Our list of phases has no other structure of this formula, so none was compared.", "Without a U, r²SCAN can turn an insulating oxide or halide with moments into a metal.", "r²SCAN can give a metal moments that are too large, or that the real one lacks, and can choose the wrong order."], "values": {"formation_energy_eV_per_atom": -0.489, "energy_above_hull_meV_per_atom": 0, "cohesive_energy_eV_per_atom": 3.71, "band_gap_eV": 0.0, "states_at_fermi_level_per_eV_per_atom": 0.2, "unenhanced_sommerfeld_coefficient_mJ_per_K2_per_mol_of_atoms": 0.48, "density_g_per_cm3": 7.6, "volume_Å3_per_atom": 11.43, "magnetic_order": "ferromagnetic", "kind_of_order_is_decided_in_this_method": true, "net_moment_μB_per_formula_unit": 0.82, "dimensions_of_bonding": 3, "is_polar": false, "nearest_neighbours_Å": {"Pd–O": 1.97, "Ag–O": 2.26}, "neighbours": {"Ag": "8 O (4 at 2.26 and 4 at 2.54 Å) and 2 Ag at 3.08 Å", "Pd1": "4 O at 1.97 Å [PdO₄ square, angles 84 to 96°]", "Pd2": "6 O (4 at 2.01 and 2 at 2.03 Å) [PdO₆ octahedron, angles 80 to 100°]", "O1": "2 Pd at 2.03 Å (127° apart) and 2 Ag at 2.26 Å", "O2": "3 Pd (1 at 1.97 and 2 at 2.01 Å) and 1 Ag at 2.54 Å"}, "shortest_distances_of_other_pairs_Å": {"Pd–Pd": 3.08, "Ag–Pd": 3.49}, "lowest_mixture_of_other_formulas": [{"formula": "PdO2", "space_group": "Pnnm", "share_of_atoms": 0.6, "formation_energy_eV_per_atom": -0.449, "structure_is_by_analogy": true}, {"formula": "AgPdO2", "space_group": "P2/m", "share_of_atoms": 0.4, "formation_energy_eV_per_atom": -0.437, "structure_is_from": "the Materials Project"}], "energy_above_that_mixture_meV_per_atom": -45}, "structure": {"cell": {"a": 7.262, "b": 10.221, "c": 3.081}, "sites": [["Ag", "2a", 0, 0, 0], ["Pd", "2b", 0.5, 0, 0], ["Pd", "4f", 0.25, 0.25, 0.5], ["O", "4j", 0, 0.1617, 0.5], ["O", "8p", 0.2012, 0.3711, 0]], "relaxed_in": "r²SCAN", "before_relaxation": {"source": "a calculated one from the Open Quantum Materials Database", "space_group": "Cmmm", "cell": {"a": 7.258, "b": 10.208, "c": 3.119}, "sites": [["Ag", "2a", 0, 0, 0], ["Pd", "2b", 0.5, 0, 0], ["Pd", "4f", 0.25, 0.25, 0.5], ["O", "4j", 0, 0.1583, 0.5], ["O", "8p", 0.2038, 0.3722, 0]]}}, "notes_on_the_results": {"notes": ["Through its 8 O, Ag shares edges with 2 Ag and 10 Pd. Through its 4 O, Pd1 shares edges with 2 Ag, and corners with 8 Pd (Pd–O–Pd 123°). Through its 6 O, Pd2 shares edges with 4 Ag and 2 Pd, and corners with 6 Pd (Pd–O–Pd 123 to 127°).", "The relaxed crystal is itself among the listed phases, one from OQMD.", "It has no gap, as the valence and conduction bands overlap, by at least 0.66 eV."]}, "run_times": {"relaxation_and_ground_state": ["The learned potential PET-MAD, first guess at the structure, which DFT may not use (10 atoms): 9 s on 4 vCPUs (AMD EPYC).", "r²SCAN single point, 8 runs (10 atoms): from 10 s (256 k-points, light settings) to 25 s (256 k-points, spin-polarised, light settings) on 4 vCPUs (AMD EPYC), summing to 2.4 min.", "r²SCAN single point, 8 runs (spin-polarised): from 12 s (20 atoms, 128 k-points, light settings) to 38 s (20 atoms, 384 k-points) on 16 vCPUs (AMD EPYC), summing to 2.6 min.", "r²SCAN relaxation, 2 runs (spin-polarised, 5 steps): 12 s (10 atoms, 336 k-points) and 43 s (20 atoms, 384 k-points) on 16 vCPUs (AMD EPYC).", "r²SCAN single point with band energies (10 atoms, 768 k-points, bands at 322 k-points, spin-polarised): 29 s on 16 vCPUs (AMD EPYC).", "r²SCAN single point with band energies, 5 runs (10 atoms, 768 k-points, spin-polarised): from 9 s (bands at 14 k-points) to 24 s (bands at 518 k-points) on 16 vCPUs (AMD EPYC), summing to 79 s.", "Together these used 95 vCPU-minutes."]}}